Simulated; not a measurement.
{"formula": "YScO3", "space_group": "P6_3cm", "property": "point defect", "of": {"defect": "Mg on Y's site", "site": ["Y", "4b", "1/3", "2/3", 0.0382]}, "method": {"name": "r²SCAN supercell at one k-point, searched from several starting structures in PBEsol, corrected for its size, and set against HSE06's band edges", "program": "VASP 6.6.1, with our DFT code for the band edges and the permittivity, and pydefect 0.10.1 for the correction", "known_error": "Twenty-four acceptors' levels were 0.26 eV from measured ones on average, and mostly too deep, and localised holes were up to 0.8 eV too deep; formation energies were 0.5 eV off for Schottky and Frenkel pairs, nearly all in halides, and a like calculation of neutral oxygen vacancies was 0.8 eV off."}, "notes": ["The remaining notes are on the crystal's structure and ground state.", "The gap in r²SCAN is typically 20 to 30% too narrow, by our tests."], "caution": "Some of these results are doubtful; see the notes after them.", "structure": {"cell": {"a": 6.168, "c": 12.178}, "sites": [["Y", "2a", 0, 0, 0], ["Y", "4b", "1/3", "2/3", 0.0382], ["Sc", "6c", 0.3337, 0, 0.2726], ["O", "2a", 0, 0, 0.2979], ["O", "4b", "1/3", "2/3", 0.2532], ["O", "6c", 0.3081, 0, 0.105], ["O", "6c", 0.3588, 0, 0.4392]], "relaxed_in": "r²SCAN", "starting_structure": "a calculated one from the Materials Project"}, "values": {"host_band_gap_eV": 4.88, "stable_charges": [1, 0, -1], "further_charges_may_be_stable": true, "transition_levels": [{"charges": "+1/0", "above_valence_band_eV": null, "below_conduction_band_eV": null}, {"charges": "0/-1", "above_valence_band_eV": 1.02, "below_conduction_band_eV": 3.85, "kind": "hole localised at the defect"}], "formation_energy_with_fermi_level_at_valence_band_top_eV": {"+1": 1.93, "0": 2.63, "-1": 3.65}, "formation_energy_with_fermi_level_in_mid_gap_eV": 1.22, "growth_for_these_energies": {"favours_the_defect": "most", "chemical_potentials_from_elements_at_0_K_eV": {"Mg": -4.85, "Y": -8.04}, "in_equilibrium_with": ["the phases into which the crystal would decompose, in its place", "O₂ gas at 1000 K and 1 bar", "solid Sc₂O₃ from the Materials Project", "solid Y₃ScO₆ (structure by analogy)", "solid MgO from the Materials Project"]}, "unpaired_electrons": {"+1": 0, "0": 1, "-1": 0}, "capture_of_a_carrier": {"charge_before": 0, "captures": "electron", "zero_phonon_line_eV": 3.85, "relaxation_energy_eV": 1.29, "mean_phonon_energy_meV": 59, "huang_rhys_factor": 21.7, "classical_barrier_to_nonradiative_capture_eV": 1.28, "emission_peak_if_radiative_eV": 2.57, "emission_width_at_300_K_eV": 0.72}}, "ground_state": {"method": "r²SCAN", "program": "our DFT code", "energy_above_hull_meV_per_atom": 24, "magnetic_order": "none"}, "notes_on_the_results": {"notes": ["Charges from +3 to −1 were calculated, in a supercell of 90 atoms whose images lie 10.7 Å apart. There, at one mean-value k-point, away from Γ, VASP relaxed 17 defect structures with PBEsol, and then, with r²SCAN, the best at each charge that the defect held. A relaxation stops, often at its first step in the second functional, once it is predicted to gain under 4 meV more in the first or 8 meV in the second, and that gain is counted. One that runs out of steps may have up to 50 meV left. The size correction (after Kumagai and Oba) uses a static permittivity of 13.2 to 19.0 by axis. Of two sites it is on the one that is lowest at a charge of −1, by 0.14 eV in PBEsol. Its other charges were started only there, and on another site its levels may differ.", "Aligned by the mean electrostatic potential, HSE06's valence-band top lies 0.72 eV below r²SCAN's, and its conduction-band bottom 0.50 eV above r²SCAN's, whose gap is 3.66 eV with the supercell's settings. Unless it is said below, a deep level stays put while those edges move, so its depth changes by that edge's shift.", "The level (+1/0) isn't settled, since if the localised hole comes out too deep, it comes out too near the valence band. The crossing (+1/−1) doesn't depend on that, and lies 0.86 eV above the valence-band top. At the level (0/−1) the hole is localised on a pair of O that were 2.83 Å apart. Its energy is taken from the orbital that it empties, in the distorted cell with that orbital filled, since r²SCAN would spread it out, and moves with the valence-band top from r²SCAN to HSE06.", "At a charge of −1, it has 6 O at 2.19 to 2.26 Å, where Y had 7 O at 2.29 to 2.62 Å (of which 1 O is now 3.11 Å away). At a charge of +1, it has 6 O at 1.99 to 2.42 Å, where Y had 7 O at 2.29 to 2.62 Å (of which 1 O is now 2.91 Å away), and lies 0.4 Å off the site, and one O atom has moved 1.0 Å towards the defect's site, and two O have formed a bond of 1.53 Å. At a charge of +2, with one unpaired electron and 70% of the atoms' spin on two O, it has 5 O at 1.97 to 2.66 Å, where Y had 7 O at 2.29 to 2.62 Å (of which 2 O are now 2.58 Å away), and lies 0.5 Å off the site, and one O atom has moved 1.4 Å off its site, and two O have formed a bond of 1.44 Å. At a charge of 0 the defect has the localised hole. It is shared by two O, which close from 2.83 to 2.47 Å and hold 42% and 38% of its orbital.", "These energies put the crystal 24 meV per atom above its competing phases of other formulas, which is within the functional's error, so it is taken as level with them, which narrows the chemical potentials' range or fixes them.", "At a charge of 0 the defect can capture an electron from the conduction-band bottom, which frees 3.85 eV. The atoms then move, by 2.3 amu^½ Å in mass-weighted distance, and give 1.29 eV to phonons, so the emission peaks at 2.57 eV. Of that relaxation, 0.33 eV is the correction for the cell's size, mostly for the ions' polarisation beyond it. The motion and its forces are only those within the cell. By the forces that set off that motion, the phonons' mean energy is 59 meV, and so the Huang–Rhys factor is 22. That makes the band 0.65 eV wide at half its height in the cold, and 0.72 eV at 300 K. The two states' parabolas cross 1.3 eV up, which is the classical barrier to capture without light. Any error in HSE06's gap passes into these energies. Stiff modes rule the phonons' mean energy, so the Huang–Rhys factor is a lower bound. The electron is taken from its band's edge, though by this method it first traps itself in this crystal, by perhaps 0.29 eV, which would lower the zero-phonon line by as much. In our tests in GaN, this method's emission peaks were 0.15 to 0.9 eV too low.", "At a charge of +2 the last hole lies on the host, is repelled by the defect, and is bound by less than the valence-band top moves from r²SCAN to HSE06, so that charge isn't counted. By this method a hole also traps itself in the perfect crystal, by 0.38 eV, so no more than the rest of its depth binds it to the defect. Whether a charge more positive than +1 is stable isn't known, since that turns on an energy that this method can't give.", "These numbers aren't settled, and are only for information. With the Fermi level at the valence-band top, the formation energy came out at 1.26 eV at a charge of +2. Counted from the valence-band top, the runs put the level (+2/+1) at 0.68 eV and the level (+1/0) at 0.70 eV.", "O₂ is taken as no richer than at 1000 K and 1 bar, and all else is at 0 K. With the Fermi level less than 1.22 eV below the conduction-band bottom its energy is below zero, so it would form until it had pushed the Fermi level back.", "The charge 0 is stable by only 0.16 eV, which is within this method's error, so it may not be stable at all. This Mg has no valence electron left to give once the defect's charge is −1, so at +1 the further holes are on the host's atoms. Only the nearest neighbours are listed, so longer bonds may be left out. HSE06 often makes so wide a gap too narrow, by a few tenths of an eV or, in the widest, by over 2 eV, so levels may lie further from one edge or both than is given, and one just inside the true gap may be missed. The edges' error also passes into the formation energies of charged states, and of those with a shallow or localised carrier.", "The remaining notes are on the crystal's structure and ground state.", "Another structure of this formula, one from the Materials Project in space group Pnma, lies 9 meV per atom below the crystal."]}, "run_times": {"this_property": ["Our DFT code, r²SCAN single point (30 atoms, 32 k-points): 16 s on 4 vCPUs (AMD EPYC).", "Our DFT code, HSE06 single point with band energies (30 atoms, 18 k-points, bands at 1 k-point): 80 s on 16 vCPUs (AMD EPYC).", "Our DFT code, r²SCAN single point with band energies (30 atoms, 75 k-points, bands at 4 k-points): 20 s on 4 vCPUs (AMD EPYC).", "Our DFT code, r²SCAN DFPT Γ-point phonons, permittivity and Born charges with their ground state (30 atoms, 32 k-points, further k-points of its own for the field's response): 98 s on 16 vCPUs (AMD EPYC).", "pydefect, finite-size charge corrections, 26 runs: 2 to 4 s each on 4 vCPUs (AMD EPYC), summing to 63 s.", "Its runs, timed or not, include those on the perfect crystal, and any on an element, but not those behind its hull of competing phases."]}}